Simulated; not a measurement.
{"formula": "BaGe4O9", "space_group": "P321", "property": "core-level shift in X-ray photoemission", "of": {"line": "O 1s", "reference": "IrO₂, in space group 136"}, "method": {"name": "r²SCAN without spin–orbit coupling, with a core electron taken out of one atom in a supercell of 84 atoms, and the valence electrons relaxed (ΔSCF). Our own script subtracts the reference crystal's result", "program": "VASP 6.6.1, with our DFT code and pydefect 0.10.1 for a charged supercell's images", "known_error": "In our tests on 16 lines of oxides with a gap, 11 shifts were 0.4 to 1.5 eV above the measured ones, by 1.1 on average, and the others, which were Ti's and those of the narrow-gap Bi₂O₂Se, were up to 0.8 below them."}, "notes": ["The hole leaves the supercell charged. The screening part includes a correction of +0.61 eV for its periodic images, with the electrons' permittivity of 3.2 to 3.3 that our DFT code gives in r²SCAN.", "Counted from the valence band's top, as the known error's measurements of such crystals are too, a shift tells as much of that top as of the atom's charge. Counted from the Fermi level, as most spectra are, the line would lie higher by up to that top's real distance from the conduction band. The top is r²SCAN's, whose error differs between kinds of state, so a small shift between two crystals with unlike tops may be the functional's.", "The sites of O are numbered as the structure lists them, and a value without a site is the mean over its atoms.", "A positive shift is a higher binding energy than the reference's. The initial-state part is from the level's depth in the ground state, and the screening part is positive where the hole is screened less well than in the reference. Satellites, vibrations and surfaces are left out.", "The level's depth is from the crystal's own cell, and the screening part from two runs of the supercell with the same settings, with the hole and without. There the hole's atom is a species of its own, and the others may have softer PAW files.", "The reference was calculated at its measured structure.", "The remaining notes are on the crystal's structure and ground state.", "The gap in r²SCAN is typically 20 to 30% too narrow, by our tests."], "structure": {"cell": {"a": 11.649, "c": 4.755}, "sites": [["Ba", "3e", 0.332, 0, 0], ["Ge", "1a", 0, 0, 0], ["Ge", "2d", "1/3", "2/3", 0.1011], ["Ge", "3f", 0.821, 0, 0.5], ["Ge", "6g", 0.1498, 0.6625, 0.5916], ["O", "3f", 0.5179, 0, 0.5], ["O", "6g", 0.0636, 0.1518, 0.2352], ["O", "6g", 0.1115, 0.7868, 0.6916], ["O", "6g", 0.182, 0.5885, 0.8752], ["O", "6g", 0.2502, 0.5137, 0.3256]], "relaxed_in": "r²SCAN", "starting_structure": "a calculated one from the Materials Project"}, "values": {"binding_energy_from_the_valence_band_top_eV": 528.66, "binding_energy_shift_eV": -1.34, "initial_state_part_eV": -3.45, "screening_part_eV": 2.11, "binding_energy_from_the_valence_band_top_by_site_eV": {"O1": 529.07, "O2": 528.48, "O3": 529.07, "O4": 528.45, "O5": 528.43}, "binding_energy_shift_by_site_eV": {"O1": -0.93, "O2": -1.52, "O3": -0.93, "O4": -1.55, "O5": -1.57}, "initial_state_part_by_site_eV": {"O1": -3.12, "O2": -3.56, "O3": -3.1, "O4": -3.68, "O5": -3.63}, "screening_part_by_site_eV": {"O1": 2.19, "O2": 2.04, "O3": 2.17, "O4": 2.13, "O5": 2.06}, "counted_from": "the valence band's top", "reference_counted_from": "the Fermi level"}, "ground_state": {"method": "r²SCAN", "program": "our DFT code", "energy_above_hull_meV_per_atom": 0, "magnetic_order": "none"}, "run_times": {"this_property": ["Our DFT code, r²SCAN DFPT permittivity and Born charges with their ground state (42 atoms, 20 k-points, further k-points of its own for the field's response): 36 s on 16 vCPUs (AMD EPYC).", "pydefect, image-charge correction: 3 s on 4 vCPUs (AMD EPYC).", "Its runs, timed or not, include those on its reference."]}}